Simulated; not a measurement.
{"film": "amorphous In–Ga oxide (In:Ga = 2:1)", "defect": "an oxygen vacancy", "series": "Oxygen vacancies in amorphous In–Ga oxide (In:Ga = 2:1), from site to site", "method": "Plane-wave PAW DFT in our DFT code, at the one k-point (¼, ¼, ¼) and at the film's own fixed lattice. r²SCAN found the structures, with the middle of a smooth cutoff at 330 eV in the searches and then at 540 eV. HSE06, DD-PBE0 and HISS are single points at those structures, at 510 eV. DD-PBE0 has 1/ε∞ = 0.259 of exact exchange, by the film's calculated ε∞, and HISS is a double range-separated hybrid. An even number of electrons was relaxed without spin, and then tested for a lower magnetic state in r²SCAN, but in the hybrids only at saddles with a narrow gap. \"HSE06, relaxed\" is no single point, but has each structure converged again in HSE06. At each charge DFT relaxed starting structures about the site, and for a full shell that stayed there a learned potential proposed more. The lowest form at the site was taken, which needn't be the lowest in the cell. Where hops were searched, it then settled, step by step, into any lower minimum that it reaches with its electrons kept, either over less than 0.2 eV or, if that minimum is no hop away, by a way no higher than its lowest hop. Values are for the settled form unless they say otherwise. A vacancy lies at that O site of the perfect film which is left over when all O are matched to those by the least movement, so it can move while trapped electrons stay on some of the same metals. An ionised one often settles at another site, and its main level then includes that move. Annealing, which wasn't done, would let an ionised one find lower sites and the glass close up further about it, and so raise its levels. A formation energy has the Fermi level at the conduction edge, counts O from ½O₂ and H from ½H₂ at rest, and has Kumagai and Oba's correction for a charge's images. A level (q/q′) is the Fermi level at which those charges tie. Levels are counted from the same method's conduction edge in the perfect cell, with its atoms at rest, so a negative one is in the gap and a positive one in the band. That edge is at Γ, from a 2×2×2 mesh. Electrons that spread over more than a quarter of the atoms are the band's, and give no value. Atoms' shares and charges, lengths and harmonic wavenumbers are r²SCAN's. A free energy adds the ideal gas and three modes for each atom that comes or goes, and no other change in the film's vibrations or edges. To see whether the glass itself had relaxed, each full shell's form was undone, with any missing O put back in the best of up to 25 holes. A form one hop away wasn't, and may include such a gain. It's the end of one of the lowest few hops, and others may end lower. In, Ga and Zn count as bonded to O within 2.65, 2.35 and 2.5 Å, and to H within 2.45, 2.2 and 2.25. A bond to O is broken or made if it passes that by 0.15 Å on both sides. Coordinates are in Å from the O, the vacant site, the H or the middle of two H.", "film's_making": "The film is modelled by 8 cubic, periodic and stoichiometric cells of 180 atoms, with no surface and no hydrogen of their own. A learned potential cooled each from a melt, at 10 K/ps from 1,900 to 700 K, at no pressure. r²SCAN relaxed the cells to zero pressure, though a cube keeps a shear stress of about 1 GPa, and aged them: it put a vacancy (neutral, and +2) or a proton at each O, or a hydride beside each metal atom, relaxed, undid that and relaxed again, and kept any form that was over 0.04 eV lower with no O–O or metal–metal bond. A wider search can still find lower ones. A sputtered or ALD film isn't made so, and its structure may differ.", "known_errors": "At 34 sites r²SCAN's search was repeated with twice the effort and another seed. Of their 60 forms, 49 kept their energy within 0.05 eV. Seven came out lower, by up to 0.4 eV (about 30% of r²SCAN's gap), and four higher, by up to 0.75. Forms in five compositions were relaxed again in cells eight times as large, in r²SCAN at the lower cutoff and with no new search. Some bare vacancies then gave their electrons to the band, and fell by 0.4 to 1.5 eV (30% of r²SCAN's gap or more), so the small cell can hold forms that a film wouldn't. They were all three neutral ones whose filled level lay within 0.3 eV of the conduction edge, three of 13 from there to 0.7, and seven of nine at +1 within 0.6, but none of 13 deeper forms. With electrons kept at the defect, 39 levels moved by 0.05 eV (root mean square; 4% of that gap), and 81 formation energies by 0.06, but 20 others, in which more than five atoms move over 0.5 Å, by 0.18 (15%). At the same structures, 16 r²SCAN levels differed in VASP by 0.04 eV, and 40 formation energies by 0.07 (root mean squares; 3 and 5% of the gap). From each method's conduction edge, 29 levels lay on average 0.57 eV higher in r²SCAN than in the RPA with G₀W₀'s edge, and 0.40 higher in HSE06 (19 and 14% of G₀W₀'s gap). DD-PBE0's and HISS's differed from the RPA's by 2 and 5% of it (root mean squares), though their gaps are 17% wider. Where the ionised vacancy barely stays at its site, how far it settles depends on the search. ", "lab_check": "We found no measured thermodynamic level or formation energy of this defect in an amorphous film, so those and their trends with composition are unchecked. In crystalline ZnO, each method makes the vacancy deep, with no stable +1 charge, as is observed. Its filled level's depth there was 32% (1.0 eV) less than its absorption peak's energy in HSE06, which misses our bar of 0.8 eV, and 9 to 11% less in DD-PBE0 and HISS. With no bar set, 53 neutral vacancies' filled levels in amorphous InGaZnO₄ were compared with the mean optical depths of states in two sorts of transistor, which were put down to vacancies only by comparison with DFT. On average HSE06's were 17 and 31% too shallow, DD-PBE0's 36 and 13% too deep, and HISS's within 15%. HSE06's gap of amorphous InGaZnO₄ is 21% under measured ones, and DD-PBE0's and HISS's are 8 to 9% over.", "cell": {"atoms": "In48 Ga24 O108", "side_Å": 13.28, "film's_density_g/cm³": 6.44}, "site": "cell 6, site 115 (In3), an O that was chosen at random, apart from its cell's others", "that_O_in_the_perfect_film": {"its_metals_(and_how_many_O_each_has)": "In at 2.07 Å (5 O), In at 2.08 Å (5 O), In at 2.11 Å (6 O)", "Bader_charge_e": -1.25, "electron's_potential_energy_over_the_mean_at_O_eV": 0.12, "atoms_within_3.5_Å_xyz": "O 0.00 0.00 0.00; In -1.71 -1.11 -0.37; In 1.74 -1.09 -0.38; In 0.00 0.22 2.10; O -0.91 2.12 1.30; O 1.40 -1.46 1.82; O 1.48 -0.40 -2.42; In 0.28 3.01 -0.23; O -2.55 0.22 -1.80; O -1.29 -1.88 2.19; O -0.77 -2.65 -1.54; O -3.06 -0.09 1.11; O 3.27 0.12 0.43; O 2.12 2.37 -1.27"}, "cell's_gap_eV": {"r²SCAN": 1.55, "HSE06": 2.56, "DD-PBE0": 3.34, "HISS": 3.52, "HSE06, relaxed": 2.62}, "calculated_static_permittivity_in_the_correction": 14.8, "charges": [{"charge": "+2", "starting_structures": "27, of which 11 went to another place or bonding", "has_settled_at_another_O_site": {"its_metals_(and_how_many_O_each_has)": "Ga at 1.94 Å (5 O), In at 2.20 Å (6 O), In at 2.26 Å (5 O), In at 2.32 Å (6 O)", "Bader_charge_e": -1.29, "electron's_potential_energy_over_the_mean_at_O_eV": 0.07}, "from_the_chosen_site_Å": 2.72, "film's_change": {"furthest_move": "O by 2.21 Å", "move_over_0.5_Å": "3 O and 2 In", "bonds_broken": "4 In–O and 1 Ga–O", "bonds_made": "2 In–O and 2 Ga–O"}, "atoms_within_3.5_Å_xyz": "O -1.06 1.12 -1.54; In -1.38 1.67 0.43; Ga -1.22 -1.90 0.47; O -2.24 -0.36 0.47; O 0.45 -2.38 -0.26; In 0.62 0.45 -2.42; O 0.31 2.28 1.46; O 1.97 1.54 -1.28; In 2.31 1.55 1.07; O -0.41 -2.24 2.10", "formation_energy_eV": {"r²SCAN": 2.22, "HSE06": 2.24, "DD-PBE0": 2.93, "HISS": 3.18}, "of_which_the_images'_correction_in_r²SCAN_eV": 0.33, "formation_energy_at_the_chosen_site,_before_it_settles_eV": {"r²SCAN": 2.51, "HSE06": 2.61, "DD-PBE0": 3.3, "HISS": 3.63, "HSE06, relaxed": 2.64}}, {"charge": "+1", "starting_structures": "4, of which 4 gave electrons to the conduction band", "no_form": "r²SCAN found none here, and the hybrids weren't tried."}, {"charge": "0", "starting_structures": "31, of which 6 gave electrons to the conduction band", "trapped_electrons": {"of_the_highest_filled_level": "In with 4 O has 21% (and gains 0.72 e), In with 4 O has 10% (and gains 0.32 e)", "closest_of_those_metals": "In–In at 2.99 Å, against 3.45 in the perfect film"}, "film's_change": {"furthest_move": "Ga by 0.58 Å", "move_over_0.5_Å": "1 Ga and 1 O", "bonds_broken": "1 In–O and 1 Ga–O", "bonds_made": "1 In–O and 1 Ga–O"}, "atoms_within_3.5_Å_xyz": "In -1.34 -1.06 -0.30; In 1.66 -1.11 -0.34; In 0.01 0.12 2.24; O -0.77 1.87 1.21; O 1.32 -0.32 -2.33; O 1.37 -1.46 1.86; O -2.48 0.26 -1.62; In 0.27 3.20 -0.14; O 3.22 0.12 0.43; O -3.05 -0.22 1.19; O -0.79 -2.70 -1.70; O -1.29 -1.96 2.30; In -2.78 1.84 0.28; O 2.07 2.42 -1.23", "trapped_electrons'_Kohn–Sham_level_eV": {"r²SCAN": -0.69, "HSE06": -1.24, "DD-PBE0": -1.95, "HISS": -1.77, "HSE06, relaxed": -1.26}, "formation_energy_eV": {"r²SCAN": 3.17, "HSE06": 3.04, "DD-PBE0": 3.08, "HISS": 3.56, "HSE06, relaxed": 3.03}}], "level_(+2/0)_from_the_conduction_edge_eV": {"r²SCAN": 0.48, "HSE06": 0.4, "DD-PBE0": 0.07, "HISS": 0.19}, "stable_charge_at_the_conduction_edge,_before_any_hop": {"r²SCAN": "+2", "HSE06": "+2", "DD-PBE0": "+2", "HISS": "+2"}, "those_methods_agree_on_it": true, "levels_with_every_charge_at_the_chosen_site_eV": {"(+2/0)": {"r²SCAN": 0.33, "HSE06": 0.22, "DD-PBE0": -0.11, "HISS": -0.04, "HSE06, relaxed": 0.2}}, "repeats": [{"method": "r²SCAN in VASP 6.6.1, with its usual PAW potentials (In_d, Ga_d, Zn, O and H), at 600 eV and at the same k-point and structures. Where a filled level lies within 0.5 eV of the conduction edge, the lower of a singlet and a triplet is taken. A charged cell's PBEsol start warns of BRMIX, as it begins from neutral atoms. The gases, the alignment, the gap and the edge are VASP's own, the last two from a run at Γ alone.", "cell's_gap_eV": 1.54, "formation_energy_by_charge_eV": {"+2": 2.3, "0": 3.13}, "level_(+2/0)_from_the_conduction_edge_eV": 0.42}], "notes": ["At charge +2, relaxing in HSE06 led to another structure, with a move of 0.6 Å, so that has no value.", "At charge +2, it settled further once its search was pooled with another in this cell."], "note_on_the_runs": "A run of rough relaxations has up to four, with the time of all and the steps of the longest.", "run_times": ["rough r²SCAN relaxations of a search, in our DFT code, 30 runs (179 to 180 atoms): 60 to 730 s each on 8 vCPUs (AMD EPYC).", "relaxations with a learned potential, and not DFT, 2 runs (179 atoms): 8 to 9 s each on one shared H100.", "rough r²SCAN relaxations of a search, in our DFT code, 8 runs (179 to 180 atoms): 182 to 1,721 s each on 4 vCPUs (AMD EPYC, AMD EPYC 9755, Intel Xeon).", "r²SCAN relaxation and single point, in our DFT code, 5 runs (179 to 180 atoms): 164 to 498 s each on 8 vCPUs (AMD EPYC, AMD EPYC 9755).", "single points in HSE06, DD-PBE0, HISS, with the search for lower states, in our DFT code (179 atoms): 39 s on one H100.", "HSE06 relaxation and single point, in our DFT code (179 atoms): 27 s on one H100.", "single points in HSE06, DD-PBE0, HISS, with the search for lower states, in our DFT code, 3 runs (179 to 180 atoms): 37 to 38 s each on one H200.", "HSE06 relaxation and single point, in our DFT code, 3 runs (179 to 180 atoms): 20 to 26 s each on one H200.", "the molecule O₂ in each method, in our DFT code (2 atoms): 82 s on one H200.", "r²SCAN force constants by finite differences, in our DFT code (180 atoms): 171 s on 8 vCPUs (AMD EPYC).", "single points in r²SCAN, HSE06, DD-PBE0, HISS, with the search for lower states, in our DFT code (180 atoms): 132 s on one H200.", "single points in HSE06, with the search for lower states, in our DFT code (180 atoms): 38 s on one H200."]}